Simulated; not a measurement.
{"formula": "Cs6HF5", "space_group": "C2/m", "property": "effective masses", "method": {"name": "r²SCAN+rVV10 without spin–orbit coupling or phonons, as the bare bands' conductivity masses, averaged over each edge's carriers at 300 K", "program": "The DFT code and BoltzTraP2 26.3.1", "known_error": "We have no test on bands as narrow as its holes', whose masses depend strongly on the functional, and whose real carriers often hop as small polarons, while in our tests the electrons' masses of 12 semiconductors were 8% off HSE06's."}, "notes": ["A carrier's mass is the harmonic mean over directions.", "The distance to the next band is the least at one k-point, among the states within 0.1 eV of the edge.", "Values are capped at 50 mₑ. A heavier mass is only rough, and the interpolation's noise can make it far too light.", "Coordinates of k are in the reciprocal axes of the conventional cell.", "The remaining notes are on the crystal's structure and ground state.", "The gap in r²SCAN+rVV10 is typically 20 to 30% too narrow, by our tests."], "structure": {"cell": {"a": 7.337, "b": 12.713, "c": 7.336, "beta": 109.48}, "sites": [["Cs", "4i", 0.2555, 0, 0.7454], ["Cs", "8j", 0.2451, 0.3298, 0.7469], ["H", "2a", 0, 0, 0], ["F", "2d", 0, 0.5, 0.5], ["F", "4g", 0, 0.3327, 0], ["F", "4h", 0, 0.1645, 0.5]], "relaxed_in": "r²SCAN+rVV10", "starting_structure": "a calculated one from the Alexandria database"}, "values": {"electron_mass_mₑ": 0.65, "electron_masses_by_direction_mₑ": {"at 3° from a": 0.64, "across that direction": 0.65}, "electron_density_of_states_mass_mₑ": 1.4, "effective_density_of_conduction_states_at_300_K_per_cm3": 4.2e+19, "conduction_bottom_at": "zone-boundary point k = (0, 1, 0)", "distance_to_the_next_conduction_band_eV": 0.38, "hole_mass_mₑ": 15, "hole_masses_by_direction_mₑ": {"along [10−1]": 8.3, "along [101]": 16, "along b": "over 50"}, "hole_density_of_states_mass_mₑ": 17, "effective_density_of_valence_states_at_300_K_per_cm3": 1.7e+21, "valence_top_at": "zone-boundary point k = (0, 1, 0.5)", "distance_to_the_next_valence_band_eV": 2.4}, "ground_state": {"method": "r²SCAN+rVV10", "program": "dft", "energy_above_hull_meV_per_atom": 4, "magnetic_order": "none"}, "notes_on_the_results": {"notes": ["Holes, whose edge lies at the zone-boundary point k = (0, 1, 0.5): 8.32 mₑ along [10−1], 16.0 along [101] and 68 along b, with a harmonic mean of 15.2. Their density-of-states mass, with all bands and valleys, is 16.8 mₑ. At the edge's own wavevector, the next band lies 2.71 eV lower. Among the states within 0.1 eV of the edge, that vertical distance falls to about 2.40 eV."]}, "run_times": {"this_property": ["r²SCAN+rVV10 single point with band energies, 6 runs (12 atoms, 3×3×3 k-mesh): from 5 s (bands at 35 k-points) to 42 s (bands at 261 k-points) on 16 vCPUs (Intel Xeon), summing to 1.9 min.", "r²SCAN+rVV10 single point with band energies (12 atoms, 3×3×3 k-mesh, bands at 1 k-point): 10 s on 4 vCPUs (Intel Xeon).", "BoltzTraP2, band interpolation and Boltzmann transport (12 atoms, 3 bands, 612 irreducible k-points): 17 s on 4 vCPUs (AMD EPYC).", "Together these used 32 vCPU-minutes."]}}